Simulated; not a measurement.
{"formula": "PbS", "space_group": "Fm-3m", "property": "the elastic constants, and the bulk, shear and Young's moduli", "method": {"name": "small strains, starting from the crystal as relaxed in PBE", "program": "our DFT code", "run_in": "PBE", "as_run": ["Our DFT code strained the relaxed crystal, in PBE."], "in_general": "The cell is strained slightly along each independent direction, its atoms are relaxed, and the elastic constants are read from the stresses, in the ground state's own method and magnetic order. The moduli are Hill's means for a dense polycrystal at 0 K. They say how a perfect crystal gives at first, and nothing of when it yields or breaks. Our DFT code, VASP or ABINIT gives the forces and stresses, and our own scripts fit the constants to them. Outside our DFT code they also relax the atoms, and they correct VASP's stress for its cutoff."}, "notes": ["Our DFT code strained the relaxed crystal, in PBE."], "values": {"bulk_modulus_in_GPa": 53, "shear_modulus_in_GPa": 30, "Young's_modulus_in_GPa": 76}, "structure": {"cell": {"a": 6.008}, "sites": [["Pb", "4a", 0, 0, 0], ["S", "4b", 0.5, 0.5, 0.5]], "relaxed_in": "PBE", "starting_structure": "a measured one from the Crystallography Open Database"}, "notes_on_the_results": {"notes": ["Elastic constants in GPa (atoms relaxed under strains of about 1%): C₁₁ = 125, C₁₂ = 16.9, C₄₄ = 20.1.", "A polycrystal, by Hill's mean: bulk modulus 53.0 GPa, shear modulus 30.3 GPa, Young's modulus 76.3 GPa, Poisson's ratio 0.26."]}, "run_times": {"this_calculation": ["Our DFT code, PBE relaxation in a fixed cell for the elastic constants, 2 runs (2 atoms, 1,024 k-points, 1 step): 4 to 5 s each on 4 vCPUs (AMD EPYC)."]}}